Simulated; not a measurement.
{"formula": "PrOs4B4", "space_group": "P4_2/n", "property": "optical response and colour of a metal", "method": {"name": "r²SCAN", "program": "our DFT code", "known_error": "In our tests on 21 metals, its reflectance near 633 nm missed the measured one by 4 percentage points in the median, but by 19 to 28 in copper, TiN and AuAl₂, and in an earlier test by 38 in VN."}, "notes": ["The spectrum is that of independent particles, without local fields or spin–orbit coupling. The free electrons' damping isn't calculated, but taken as 0.1 eV. The transitions between bands are smeared by 0.1 eV, and their lifetimes, which would smooth peaks and dips, are left out.", "A reflectance is a flat surface's at normal incidence, and the colour is that of its mirror reflection in daylight. They and ε are means over polarisations. The film is free-standing and has that mean ε, and the sunlight is AM1.5G. The sphere is far smaller than the wavelength, and a value for a range is a mean over photon energy.", "The 4f electrons of Pr are held in the core, so every transition from or to them is missing.", "The lowest plasmon is taken as the first energy at which ε₁ rises through zero with an ε₂ under 2, or under 5 if that zero is sharp. The strongest peak of energy loss can lie far higher. Over 8 eV ε₁ often grazes zero, so the plasmon can be many eV wide, and another zero could have counted. Its energy hasn't been tested against measurement.", "The remaining notes are on the crystal's structure and ground state.", "Pr is calculated as trivalent, with its 4f electrons held in the core, so their moment and levels are left out. Its PAW file is pslibrary's, regenerated with an added f projector that was set by agreement with VASP.", "The ground state's values with spin–orbit coupling are our DFT code's without it, plus the changes that VASP finds in r²SCAN, since our DFT code can't add it with our PAW files that hold 4f electrons in the core."], "values": {"unscreened_plasma_energy_of_free_electrons_eV": 2.04, "polarisation_of_plasmon_and_onset": "none, as they are those of the mean ε", "lowest_plasmon_eV": 19.58, "interband_onset_eV": null, "reflectance_percent": {"450 nm": 47, "550 nm": 49, "633 nm": 49, "650 nm": 48}, "permittivity_at_633_nm": {"ε1": 17, "ε2": 19}, "interband_ε2": {"0.5 eV": 15, "0.75 eV": 16, "1 eV": 17, "1.25 eV": 22, "1.5 eV": 21, "2 eV": 19, "3 eV": 19, "5 eV": 12}, "colour_CIELAB": {"L*": 75, "a*": 0, "b*": 1, "C*": 1}, "sunlight_absorbed_by_an_opaque_piece_percent": 51, "daylight_through_a_10_nm_film_percent": 21, "width_of_hyperbolic_range_eV": 0.0, "absorption_of_a_small_sphere_in_water_um2_per_um3": {"400 to 700 nm": 8.7, "700 to 1350 nm": 3.4}, "mean_interband_ε2_from_800_to_2500_nm": 18}, "structure": {"origin_choice": 2, "cell": {"a": 7.613, "c": 3.986}, "sites": [["Pr", "2a", 0.25, 0.25, 0.25], ["Os", "8g", 0.1044, 0.6442, 0.1395], ["B", "8g", 0.0314, 0.9145, 0.1406]], "relaxed_in": "r²SCAN", "starting_structure": "a calculated one from the Materials Project"}, "ground_state": {"method": "r²SCAN", "program": "our DFT code", "energy_above_hull_meV_per_atom": 0, "magnetic_order_without_4f_moments": "none"}, "notes_on_the_results": {"notes": ["The free electrons' plasma energy is 2.04 eV (2.0 across c and 2.1 along c). The mean ε₁ first rises through zero at 0.49 eV, but with an ε₂ of 19 that is too damped to count as a plasmon. The lowest zero that is sharp, or has little loss, is the plasmon at 19.58 eV.", "Up to 8 eV, the mean ε₂ of the transitions between bands has a local peak of 24 at 1.4 eV. It is already over 1 at 0.3 eV, the lowest energy that is looked at, so no onset is given. A clear window, in which it stays under 1 just above the plasmon, is looked for only where the plasmon lies under 5 eV.", "The absorption of a small sphere of it in water has no strong, clear peak between 0.5 and 5 eV, but rises to 42 μm² per μm³ by 5 eV. The sphere's plasmon needs ε₁ near −3.5 and a small ε₂.", "From 5.76 eV to 6.27 eV, ε₁ is negative for one polarisation and positive for another, and that is the widest of several such stretches. But to count as hyperbolic it has to be larger in size than ε₂ in both, and no such range is 0.05 eV wide. Within that stretch it comes nearest at 5.91 eV, where ε is −0.47 + 8.7i across c and 0.48 + 9.3i along c."]}, "run_times": {"this_property": ["Our DFT code, r²SCAN single point with independent-particle optics (18 atoms, 252 k-points, 123 empty bands): 40 min on 16 vCPUs (AMD EPYC)."]}}